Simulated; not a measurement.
{"fragment": "CN", "formula": "CN", "face": "θ-CuAl₂(001)", "about": "Part of a network of reactions for the thermal atomic layer deposition of CuAl2 on itself. The slab was cut from the crystal at rev-vdW-DF2's lattice (a = 6.044, c = 4.870 Å), and is 7.1 Å thick, with its lowest 55% of atoms held and Al outermost. In rev-vdW-DF2 it had the lowest surface energy of 29 endings of 9 low-index faces that aren't polar, each in its smallest cell, at chemical potentials midway between those of the film's equilibria with its two neighbouring solids. In rev-vdW-DF2's tests of this slab with Cl, CO and an adatom, a finer k-mesh than the energies' moved an energy of adsorption by up to 0.07 eV (5.8%), a wider cell (where the site was the same) by 0.02 eV (1.8%), and more held layers by 0.10 eV (8.0%), where the percentages are of those energies' mean size. The film is taken to be this form of the crystal, though it may grow in another, or be amorphous.", "method": "Plane-wave PAW DFT. rev-vdW-DF2 made the structures and vibrations, from starts that learned potentials proposed, and r²SCAN+rVV10, optB88-vdW and RPBE are single points on those structures. optB88-vdW is close kin to rev-vdW-DF2, so their agreement shows little, and RPBE has no dispersion, so it binds large fragments too weakly. A star marks what is adsorbed. Each fragment is alone in its cell on a clean face, where a film that grows is crowded and rough. Energies are electronic, with no zero-point energy unless they say so. The slab is Al64Cu24, with its lowest 48 atoms held, in a cell of 1.46 nm² by 22.5 Å, with a dipole correction. Its k-mesh is 3×3 for structures and 3×3 for energies, which are extrapolated from a Gaussian smearing of 0.2 eV. Each energy had a search for lower electronic states. rev-vdW-DF2's also tested for a magnet, and the other methods have spin only where it found one. Free molecules and solids were relaxed in rev-vdW-DF2 too, in cells and meshes of their own, and each method has one cutoff for them and the slab. Atoms count as bonded within 1.22 times the sum of their covalent radii plus 0.1 Å, and hollows of different stacking aren't told apart. Wavenumbers are with the slab held still, so by the reduced mass the stretch of a bond to one of its atoms is too low, by up to about half where that atom is much the lighter.", "search": "The learned potential PET-MAD relaxed 40 starts, which were made by docking it at random sites. It then tried 16 changes to the lowest. Another learned potential relaxed 48 more starts. DFT relaxed 5 of the proposed structures.", "known_errors": ["Against 9 binding energies of H, O and small molecules on Ru, Rh and Ir, derived from measurements, the mean absolute error was 0.33 eV (29% of the mean size) in rev-vdW-DF2, 0.49 (43%) in r²SCAN+rVV10, 0.33 (29%) in optB88-vdW and 0.29 (25%) in RPBE. In rev-vdW-DF2, all of them were too strong. RPBE's error is mostly that of NH₃ and two alkanes, which it binds too weakly or not at all. In rev-vdW-DF2, 7 differences between them of over 0.2 eV (0.61 on average) were 25% off, and 100% had the right sign. So rev-vdW-DF2 missed our pass mark (0.2 eV and 25%, with differences under 50% off and 85% right in sign). Trends between faces are barely tested. No measured case had a halogen, a precursor or a large ligand, or was on Mo or a compound.", "A random 75 early fragments were searched again, about three times as hard and from another seed. In rev-vdW-DF2 that found a state over 0.1 eV lower (3% of a mean formation energy) in 6 of them, by at most 0.8 eV. The larger ones among them had had about 50 to 65 starts on PET-MAD, where later ones have 112."], "formation_energy_eV": {"reaction": "CH4(g) + NH3(g) → CN* + 3.5 H2(g)", "rev-vdW-DF2": 2.12, "r²SCAN+rVV10": 2.22, "optB88-vdW": 1.91, "RPBE": 2.54, "range": "0.63 eV, 29% of their mean size (0.31 eV without RPBE)", "signs": "agree"}, "in_rev-vdW-DF2": {"bonded": "C to 1 Al; N to 1 Al", "bonds_to_the_slab_Å": {"C1–Al(s)": [2.02], "N2–Al(s)": [1.94]}, "own_bonds_Å": {"C1–N2": 1.18}, "bader_charge_e": -1.13, "bader_charges_e": {"C1": 0.4, "N2": -1.53}, "work_function_eV": {"clean": 4.06, "with_it": 4.07}, "largest_move_of_a_slab_atom_Å": 0.77, "poses_and_their_eV_above_it_on_the_structures_mesh": [["C to 1 Al; N to 1 Al", 0.0], ["C to 2 Al and 1 Cu; N to 2 Al and 1 Cu", 0.16], ["C to 1 Al; N to 1 Al", 0.19], ["C to 1 Al", 0.21], ["C to 2 Al; N to 1 Al", 0.26]], "structure_Å": "C1 0.00 0.00 1.59; N2 0.83 0.83 1.69; Al(s) -1.08 -1.08 0.27; Al(s) 1.76 1.76 0.25"}, "notes_on_the_results": {"doubts": ["It moves an atom of the slab by 0.77 Å, so it doesn't simply lie on the face as that was cut."]}, "run_times": ["a search for a fragment's poses with the learned potential PET-MAD (90 atoms): 139 s on 16 vCPUs (AMD EPYC).", "relaxations with a learned potential, and not DFT (90 atoms): 6 s on one shared H100.", "rev-vdW-DF2 relaxation of a slab, 6 runs (88 to 90 atoms): 45 to 123 s each on 16 vCPUs (AMD EPYC).", "rev-vdW-DF2 single point on a slab, with a search for lower electronic states, 3 runs (88 to 90 atoms): 23 to 439 s each on 16 vCPUs (AMD EPYC).", "r²SCAN+rVV10 single point on a slab, with a search for lower electronic states, 2 runs (88 to 90 atoms): 96 to 184 s each on 16 vCPUs (AMD EPYC).", "optB88-vdW single point on a slab, with a search for lower electronic states, 2 runs (88 to 90 atoms): 29 to 76 s each on 16 vCPUs (AMD EPYC).", "RPBE single point on a slab, with a search for lower electronic states, 2 runs (88 to 90 atoms): 28 to 53 s each on 16 vCPUs (AMD EPYC).", "rev-vdW-DF2 force constants of an adsorbate by finite differences in the DFT code (90 atoms): 478 s on 16 vCPUs (AMD EPYC)."]}